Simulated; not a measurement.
{"series": "A molecule breaks one of a surface atom's bonds (the proton's relay: none; the surface: β-Si₃N₄(0001) with 6.0 NH₂ and 6.0 NH per nm²; the site: 1; the bond: to *N (a back bond); the atom's end groups: F₃; the atom's bonds to the solid: 1; the earlier steps: 2 × HF; the reacting element: Sn)", "what_changes": "the etchant", "about": "These values are gathered from the members' own records, and the series may have further members that aren't given here. A pair of members is compared in the methods that have both. The methods disagree on it if two put it in opposite orders, each by more than any stated margin, and it's otherwise too close to tell if one is within that margin. Signs are counted likewise. A percentage is null where the mean size is within the margin. Agreement between methods doesn't show that they're right.", "quantities": [{"quantity": "the barrier from the lowest earlier minimum on the surface to the saddle, in eV"}, {"quantity": "the largest rise on the whole way from the reactants to the products, any desorption included, in eV", "methods_and_checks": ["Plane-wave PAW DFT on slabs in VASP 6.6.1, with no zero-point terms. A learned potential proposed the structures, r²SCAN+rVV10 converged them, and any other method is a single point on those. Where 17 saddles from the same search were set against experiments, mostly for small molecules on silicon and metals, r²SCAN+rVV10's energy from the gas was off by 0.38 eV on average (70% of their mean size), and too low in 16. Against seven measured activation energies of eliminations from silanes, halodisilanes and germanes in the gas, r²SCAN+rVV10 with zero-point terms was off by 0.18 eV on average (8%), and missed our mark on the changes between like reactions (0.28 eV off, or about 100% of their mean size). On those molecules ωB97M-V (7%) and CCSD(T) (5%) met our marks. The highest step of one atom's removal didn't predict the measured activation energies of eight whole etches of Si and SiO₂, and missed our mark. Three of those, all by halogens or their atoms, had a stage for which no path to a stable product was found, and the other five were off by 0.8 eV on average (about 80%). These checks, and any counts of repeated searches, are from calculations in our DFT code, another code. The quickest 26 of 28 steps that were searched afresh in both codes had the same sort of outcome, though in one a search found only a part of the path. Their r²SCAN+rVV10 barriers and other energies differed by a mean 0.018 eV (under 2%), and by at most 0.05 eV but for two reaction energies (0.13 and 0.28 eV), whose searches probably found different products. The other 2 weren't compared. RPBE has no dispersion term, so can put a state that dispersion binds, as it does a large adsorbed molecule, far too high. The methods' agreement is therefore also counted without it. A value “on a cluster” is a hybrid's on the slab, corrected to the named method on a cluster that is cut from it, and so isn't independent of that hybrid's."]}, {"quantity": "the saddle's energy from the gas, in eV"}, {"quantity": "the adsorption energy, in eV"}, {"quantity": "the reaction energy, in eV", "methods_and_checks": ["Plane-wave PAW DFT on slabs in VASP 6.6.1, with no zero-point terms. A learned potential proposed the structures, r²SCAN+rVV10 converged them, and any other method is a single point on those. Where 17 saddles from the same search were set against experiments, mostly for small molecules on silicon and metals, r²SCAN+rVV10's energy from the gas was off by 0.38 eV on average (70% of their mean size), and too low in 16. Against seven measured activation energies of eliminations from silanes, halodisilanes and germanes in the gas, r²SCAN+rVV10 with zero-point terms was off by 0.18 eV on average (8%), and missed our mark on the changes between like reactions (0.28 eV off, or about 100% of their mean size). On those molecules ωB97M-V (7%) and CCSD(T) (5%) met our marks. The highest step of one atom's removal didn't predict the measured activation energies of eight whole etches of Si and SiO₂, and missed our mark. Three of those, all by halogens or their atoms, had a stage for which no path to a stable product was found, and the other five were off by 0.8 eV on average (about 80%). These checks, and any counts of repeated searches, are from calculations in our DFT code, another code. The quickest 26 of 28 steps that were searched afresh in both codes had the same sort of outcome, though in one a search found only a part of the path. Their r²SCAN+rVV10 barriers and other energies differed by a mean 0.018 eV (under 2%), and by at most 0.05 eV but for two reaction energies (0.13 and 0.28 eV), whose searches probably found different products. The other 2 weren't compared. RPBE has no dispersion term, so can put a state that dispersion binds, as it does a large adsorbed molecule, far too high. The methods' agreement is therefore also counted without it. A value “on a cluster” is a hybrid's on the slab, corrected to the named method on a cluster that is cut from it, and so isn't independent of that hybrid's."], "agreement": {"margin": 0.03, "all methods but RPBE and ωB97M-V on a cluster": {"on_each_pair's_order": {"agree": 3, "disagree": 0}}, "all methods": {"on_each_pair's_order": {"agree": 3, "disagree": 0}}, "HSE06-D3(BJ) against r²SCAN+rVV10": {"on_each_pair's_order": {"agree": 3, "disagree": 0}, "mean_difference": 0.0367, "mean_absolute_difference_as_percent_of_the_mean_size": 2.5}, "rev-vdW-DF2 against r²SCAN+rVV10": {"on_each_pair's_order": {"agree": 3, "disagree": 0}, "mean_difference": -0.217, "mean_absolute_difference_as_percent_of_the_mean_size": 14.7}, "RPBE against r²SCAN+rVV10": {"on_each_pair's_order": {"agree": 3, "disagree": 0}, "mean_difference": -1.11, "mean_absolute_difference_as_percent_of_the_mean_size": 75.3}}}]}